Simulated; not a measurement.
{"formula": "B3AsO6", "space_group": "C2/c", "property": "band gap", "method": {"name": "HSE06, without phonons or spin–orbit coupling, but for the values that name the coupling", "program": "dft", "known_error": "In our tests on crystals other than halides to which it gave 4 to 6 eV, HSE06 missed 14 measured band gaps by 0.4 eV on average, nearly always too narrow, and 28 edges of absorption by as much, either way."}, "notes": ["HSE06's band edges were sought on its k-mesh, at points where the ground state's bands lie at or near their edges, and where its own levels pointed to a narrower gap. So a place that symmetry doesn't fix is usually taken from those bands, and is only rough.", "Coordinates of k are in the reciprocal axes of the conventional cell."], "values": {"band_gap_eV": 5.71, "gap_type": "indirect", "valence_top_at": "near k = (0.37, 0.04, −0.5)", "conduction_bottom_at": "zone-boundary point k = (0, 1, 0)", "least_direct_gap_eV": 6.01, "least_direct_gap_at": "zone-boundary point k = (0, 1, 0)", "band_gap_with_spin_orbit_eV": 5.7}, "structure": {"cell": {"a": 9.871, "b": 8.315, "c": 6.233, "beta": 126.96}, "sites": [["B", "4e", 0, 0.2144, 0.25], ["B", "8f", 0.2106, 0.4255, 0.5658], ["As", "4e", 0, 0.7094, 0.25], ["O", "8f", 0.0757, 0.3224, 0.49], ["O", "8f", 0.1279, 0.1217, 0.2667], ["O", "8f", 0.1763, 0.4206, 0.9664]], "relaxed_in": "r²SCAN", "starting_structure": "a calculated one from the Open Quantum Materials Database"}, "ground_state": {"method": "r²SCAN", "program": "dft", "energy_above_hull_meV_per_atom": 92, "band_gap_eV": 4.59, "magnetic_order": "none"}, "notes_on_the_results": {"notes": ["The gap with spin–orbit coupling is HSE06's, less the 0.01 eV that the coupling takes from the gap in r²SCAN on this structure.", "The remaining notes are on the crystal's structure and ground state.", "Another structure of this formula, one built by analogy in space group C2, lies 84 meV per atom below the crystal."]}, "run_times": {"this_property": ["HSE06 single point with band energies (20 atoms, 3×3×3 k-mesh, bands at 6 k-points): 23 s on 16 vCPUs (Intel Xeon).", "r²SCAN+SOC single point with band energies (20 atoms, 45 k-points, with a search for the band edges over many further k-points): 17 s on 16 vCPUs (Intel Xeon).", "Together these used 11 vCPU-minutes.", "Of these, the runs added for a study of the band edges with spin–orbit coupling (methods run: r²SCAN+SOC) used 4.5 vCPU-minutes.", "A calculation may also rest on runs that weren't added for it."]}}